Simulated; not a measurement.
{"formula": "NiAu14In", "space_group": "Amm2", "property": "plasma frequency and Fermi velocity", "method": {"name": "r²SCAN", "program": "The DFT code and BoltzTraP2 26.3.1", "known_error": "In our tests on 28 metals, its plasma frequencies missed the measured ones by 13% in the median and were mostly too high, most of all in the magnets Fe and FeSn, at 1.7 and 2.6 times the measured."}, "notes": ["BoltzTraP2 interpolated the bands from 16840 irreducible k-points. The sums over the Fermi surface are at 300 K, without spin–orbit coupling. The plasma frequency is Drude's, unscreened. All electrons are taken to have one mean free path λ, which isn't calculated. Correlations that make electrons heavier are left out."], "values": {"plasma_frequency_eV": 5.64, "rms_fermi_velocity_1e5_m_per_s": 8.13, "resistivity_times_mean_free_path_1e-16_ohm_m2": 13.9, "lowest_plasma_frequency_eV": 5.14, "highest_plasma_frequency_eV": 6.15, "resistivity_times_mean_free_path_along_best_axis_1e-16_ohm_m2": 12.5, "resistivity_times_mean_free_path_along_worst_axis_1e-16_ohm_m2": 17.0}, "structure": {"cell": {"a": 9.579, "b": 5.749, "c": 10.063}, "sites": [["Ni", "2a", 0, 0, 0], ["Au", "2b", 0.5, 0, 0.1624], ["Au", "2b", 0.5, 0, 0.6632], ["Au", "4c", 0.2442, 0, 0.8323], ["Au", "4c", 0.253, 0, 0.3297], ["Au", "4d", 0, 0.2479, 0.2499], ["Au", "4e", 0.5, 0.2491, 0.9144], ["Au", "8f", 0.2426, 0.2466, 0.0788], ["In", "2a", 0, 0, 0.4978]], "relaxed_in": "r²SCAN", "starting_structure": "a calculated one from the Alexandria database"}, "ground_state": {"method": "r²SCAN", "program": "dft", "energy_above_hull_meV_per_atom": 29, "magnetic_order": "none"}, "notes_on_the_results": {"notes": ["The plasma frequency is 6.15 eV along b, 5.56 along c and 5.14 along a, with a root mean square of 5.64. On their own k-mesh, these sums have 0.32 states per eV and atom at the Fermi level.", "The resistivity times λ is 12.5 × 10⁻¹⁶ Ω m² along b, 13.0 along c and 17.0 along a, with a harmonic mean of 13.9."]}, "run_times": {"this_property": ["r²SCAN single point with band energies, 48 runs (16 atoms, 180 k-points): from 35 s (bands at 63 k-points) to 8.7 min (bands at 719 k-points) on 16 vCPUs, summing to 2.7 h.", "BoltzTraP2, band interpolation and Boltzmann transport, 5 runs (16 atoms, 8 bands): from 13 s (63 irreducible k-points) to 52 s (2,349 irreducible k-points) on 4 vCPUs (Intel Xeon), summing to 1.9 min.", "BoltzTraP2, band interpolation and Boltzmann transport, 2 runs (16 atoms, 8 bands): 2.4 min (6,472 irreducible k-points) and 20 min (16,840 irreducible k-points) on 32 vCPUs.", "Together these used 55 vCPU-hours."]}}